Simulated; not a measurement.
{"formula": "Sr2Pt3Ga4Ge", "space_group": "P-4m2", "property": "electric field gradients and quadrupole couplings", "method": {"name": "r²SCAN", "program": "dft", "known_error": "In our tests on 74 crystals, 83 quadrupole couplings of various elements lay typically 10% from the measured ones, and within 25% four times in five, though small ones can be far off."}, "notes": ["Spin–orbit coupling is left out, which can move the gradients at and beside Pt. In our tests it moved some heavy elements' by next to nothing, and Bi's in Bi₂Se₃ by over half."], "caution": "Some of these results are doubtful; see the notes after them.", "structure": {"cell": {"a": 4.384, "c": 10.447}, "sites": [["Sr", "2g", 0, 0.5, 0.2494], ["Pt", "1a", 0, 0, 0], ["Pt", "2g", 0, 0.5, 0.6244], ["Ga", "1c", 0.5, 0.5, 0.5], ["Ga", "1d", 0, 0, 0.5], ["Ga", "2g", 0, 0.5, 0.865], ["Ge", "1b", 0.5, 0.5, 0]], "relaxed_in": "r²SCAN", "starting_structure": "a calculated one from the Alexandria database"}, "values": {"sites": null}, "ground_state": {"method": "r²SCAN", "program": "dft", "energy_above_hull_meV_per_atom": 38, "magnetic_order": "none"}, "notes_on_the_results": {"notes": ["The gradients are for atoms at rest. Vzz is the tensor's principal value of largest size, in 10²¹ V/m², and η its asymmetry. A site's number counts its element's sites in the structure's order. None is given as a value, since a gradient at Pt didn't settle.", "The gradient at Pt1 didn't settle, since its Vzz of about +1.97 changes by 0.98 on a coarser mesh of k-points.", "At Pt2, Vzz = −10.7 along c (towards a neighbouring Ga) and η = 0.08.", "By Löwdin's projections, Pt2's d orbitals hold 9.03 electrons, and dxy + dx²−y² − (dxz + dyz)/2 − dz² is +0.01, with z along the axis of Vzz. These counts move charge from anions to cations, so they compare only between sites with like neighbours, and to about 0.03 electron. A positive imbalance makes Vzz more positive, but uneven p orbitals, which aren't counted, often outweigh it.", "Vzz at other sites: Sr +2.45 (with η = 0.94, so of unsure sign), Ga1 −0.52, Ga2 −0.75, Ga3 +4.32, Ge −13.8.", "At another element's site that isn't called unsure, a coarser mesh of k-points may change the gradient by up to a quarter, or by 0.04 × 10²¹ V/m² where it is small."]}, "run_times": {"this_property": ["r²SCAN single point with electric field gradients, 2 runs (10 atoms, 800 eV cutoff): 50 s (968 k-points) and 88 s (1,960 k-points) on 16 vCPUs (AMD EPYC).", "r²SCAN single point (10 atoms, 432 k-points): 48 s on 4 vCPUs (AMD EPYC).", "Together these used 40 vCPU-minutes."]}}